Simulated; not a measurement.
{"formula": "SrCa2(TeO3)3", "space_group": "P2_1", "property": "Pockels effect", "method": {"name": "r²SCAN perturbation theory for χ⁽²⁾, the Raman tensors, the Born charges and the vibrations at Γ, in a clamped cell at 0 K and at low optical frequency", "program": "The DFT code, with our own scripts for combining those by Veithen, Gonze and Ghosez's formula", "known_error": "In our tests on ten bulk crystals with gaps over 1.5 eV in r²SCAN, a main entry was typically 16% from the measured one and 0.6 to 1.3 times it, but three or four times off against films of AlN and GaN, and other entries were rougher."}, "notes": ["r is in Voigt's notation, with x along a, y along b and z normal to both. Symmetry gives the entries that aren't listed, and all change sign in the inverted crystal.", "Each largest value is over all polarisations of the light and directions of the field. The field's sense, which isn't given, is the one that makes r positive, and its parts' signs follow that.", "A field E changes the refractive index n by −n³rE/2.", "The electrons' and the ions' parts are given for the six largest entries only.", "The values leave out spin–orbit coupling.", "The remaining notes are on the crystal's structure and ground state.", "The gap in r²SCAN is typically 20 to 30% too narrow, by our tests."], "structure": {"cell": {"a": 8.726, "b": 5.718, "c": 11.349, "beta": 109.95}, "sites": [["Sr", "2a", 0.0057, 0, 0.1392], ["Ca", "2a", 0.0205, 0.9427, 0.6155], ["Ca", "2a", 0.302, 0.9937, 0.9482], ["Te", "2a", 0.2585, 0.4967, 0.1712], ["Te", "2a", 0.3072, 0.9174, 0.4798], ["Te", "2a", 0.3325, 0.4389, 0.7534], ["O", "2a", 0.0773, 0.4323, 0.2172], ["O", "2a", 0.1598, 0.1483, 0.4845], ["O", "2a", 0.1629, 0.2394, 0.7538], ["O", "2a", 0.1714, 0.7312, 0.0522], ["O", "2a", 0.1819, 0.6822, 0.5158], ["O", "2a", 0.2038, 0.2553, 0.0514], ["O", "2a", 0.2358, 0.7094, 0.7911], ["O", "2a", 0.2655, 0.8826, 0.3095], ["O", "2a", 0.4633, 0.3389, 0.9137]], "relaxed_in": "r²SCAN", "starting_structure": "a calculated one from the Materials Project"}, "values": {"largest_r_pm_per_V": 3.24, "largest_n3r_pm_per_V": 19.2, "largest_n3r_over_the_permittivity_along_the_field_pm_per_V": 1.88, "of_the_largest_r": {"light_polarised": "at θ = 33° from z and φ = 115° from x", "field": "at θ = 61° from z and φ = 102° from x", "electrons_part_pm_per_V": 0.66, "ions_part_pm_per_V": 2.58, "clamped_permittivity_along_the_field": 10.4, "vibrations_that_give_most": [{"frequency_cm-1": 62, "part_pm_per_V": 1.05, "kinetic_energy": "63% on Te, 20% on O and 10% on Sr"}]}, "of_the_largest_n3r_over_the_permittivity": {"light_polarised": "at θ = 42° from z and φ = 114° from x", "field": "at θ = 48° from z and φ = 113° from x", "refractive_index": 1.812, "r_pm_per_V": 3.15, "electrons_part_pm_per_V": 0.68, "ions_part_pm_per_V": 2.47, "clamped_permittivity_along_the_field": 9.94, "vibrations_that_give_most": [{"frequency_cm-1": 62, "part_pm_per_V": 0.7, "kinetic_energy": "63% on Te, 20% on O and 10% on Sr"}]}, "r_pm_per_V": {"r32": -3.0, "r22": -1.7, "r43": -1.59, "r63": 1.09, "r52": 0.67, "r61": -0.61, "r41": 0.54, "r12": 0.26}, "electrons_parts_pm_per_V": {"r32": -0.5, "r22": -0.54, "r43": -0.48, "r63": 0.1, "r52": 0.11, "r61": 0.12}, "ions_parts_pm_per_V": {"r32": -2.51, "r22": -1.16, "r43": -1.11, "r63": 0.99, "r52": 0.57, "r61": -0.73}, "refractive_indices_for_light_polarised": {"at θ = 65° from z and φ = 0° from x": 1.756, "at θ = 25° from z and φ = 180° from x": 1.806, "along b": 1.822}}, "ground_state": {"method": "r²SCAN", "program": "dft", "energy_above_hull_meV_per_atom": 6, "magnetic_order": "none"}, "notes_on_the_results": {"notes": ["The electrons' response keeps r²SCAN's own gap, which is about 3.8 eV on its k-mesh, though a mesh can miss the band edges. The cell is clamped, as above its acoustic resonances, so the part that a piezoelectric strain adds is left out.", "The product n³r is largest for about the same light and field as r."]}, "run_times": {"this_property": ["r²SCAN DFPT Raman tensors and χ⁽²⁾ with their ground state (30 atoms, 12 k-points, 24-point k-mesh for the density and further k-points of its own for the field's response): 4.1 min on 16 vCPUs (Intel Xeon).", "r²SCAN DFPT Γ-point phonons, permittivity and Born charges with their ground state (30 atoms, 24 k-points, further k-points of its own for the field's response): 2.4 min on 16 vCPUs (Intel Xeon).", "Together these used 1.7 vCPU-hours."]}}